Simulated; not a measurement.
{"formula": "Tb2Co3Ge5", "space_group": "Ibam", "property": "plasma frequency and Fermi velocity", "method": {"name": "r²SCAN", "program": "Our DFT code and BoltzTraP2 26.3.1", "known_error": "In our tests on 28 metals, its plasma frequencies missed the measured ones by 13% in the median and were mostly too high, most of all in the magnets Fe and FeSn, at 1.7 and 2.6 times the measured."}, "notes": ["BoltzTraP2 interpolated the bands from 4048 irreducible k-points. The sums over the Fermi surface are at 300 K, without spin–orbit coupling. The plasma frequency is Drude's, unscreened. All electrons are taken to have one mean free path λ, which isn't calculated. Correlations that make electrons heavier are left out.", "These are the figures of the magnetic order that is given, and can change much with that order.", "The remaining notes are on the crystal's structure and ground state.", "Tb is calculated as trivalent, with its 4f electrons held in the core, so their moment and levels are left out. Its PAW file is pslibrary's, regenerated with an added f projector that was set by agreement with VASP.", "r²SCAN can give a metal moments that are too large, or that the real one lacks, and can choose the wrong order."], "structure": {"cell": {"a": 9.606, "b": 11.617, "c": 5.775}, "sites": [["Tb", "8j", 0.2346, 0.3641, 0], ["Co", "4a", 0, 0, 0.25], ["Co", "8j", 0.1058, 0.6391, 0], ["Ge", "4b", 0.5, 0, 0.25], ["Ge", "8g", 0, 0.2284, 0.25], ["Ge", "8j", 0.1629, 0.095, 0]], "relaxed_in": "r²SCAN", "starting_structure": "a calculated one from the Materials Project"}, "values": {"plasma_frequency_eV": 2.66, "rms_fermi_velocity_1e5_m_per_s": 3.01, "resistivity_times_mean_free_path_1e-16_ohm_m2": 23.0, "lowest_plasma_frequency_eV": 2.51, "highest_plasma_frequency_eV": 2.79, "resistivity_times_mean_free_path_along_best_axis_1e-16_ohm_m2": 22.2, "resistivity_times_mean_free_path_along_worst_axis_1e-16_ohm_m2": 24.7, "spin_polarisation_of_current_percent": 21}, "ground_state": {"method": "r²SCAN", "program": "our DFT code", "energy_above_hull_meV_per_atom": 0, "magnetic_order_without_4f_moments": "ferromagnetic"}, "notes_on_the_results": {"notes": ["The plasma frequency is 2.79 eV along c, 2.68 along b and 2.51 along a, with a root mean square of 2.66.", "The resistivity times λ is 22.2 × 10⁻¹⁶ Ω m² along b, 22.3 along c and 24.7 along a, with a harmonic mean of 23.0.", "The mean plasma frequency is 2.07 eV for the majority spin and 1.68 eV for the minority spin, which add in squares. In these sums the two spins have 0.22 and 0.27 states per eV and atom, with root-mean-square velocities of 3.50 and 2.55 × 10⁵ m/s. With one relaxation time, the current's spin polarisation is 21%, in favour of the majority spin.", "The remaining notes are on the crystal's structure and ground state.", "The crystal's relaxation began in space group C2/c with 20 atoms in the primitive cell, and ended within 0.03 Å of the higher symmetry of space group Ibam."]}, "run_times": {"this_property": ["Our DFT code, r²SCAN single point with band energies, 21 runs (20 atoms, 324 k-points, spin-polarised): from 80 s to 4.6 min (both of those: bands at 450 k-points) on 16 vCPUs, summing to 61 min.", "BoltzTraP2, band interpolation and Boltzmann transport, 4 runs (20 atoms, 15 bands): from 4 s (84 irreducible k-points) to 11 s (1,455 irreducible k-points) on 4 vCPUs, summing to 24 s.", "BoltzTraP2, band interpolation and Boltzmann transport (20 atoms, 15 bands, 4,048 irreducible k-points): 41 s on 32 vCPUs (Intel Xeon).", "Together these used 17 vCPU-hours."]}}